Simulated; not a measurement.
{"fragment": "CH3O", "formula": "CH3O", "covered_by": "(MeCp)*, 3 in the cell, or 1.9 a nm²", "abbreviations": {"MeCp": "methylcyclopentadienyl, C6H7"}, "face": "Ir(111)", "about": "Part of a network of reactions for the thermal atomic layer deposition of Ir on itself. The slab was cut from the crystal at rev-vdW-DF2's lattice (a = 3.859 Å), and is 11.1 Å thick, with its lowest 67% of atoms held. In rev-vdW-DF2's tests of this slab with Cl, CO and an adatom, a finer k-mesh than the energies' moved an energy of adsorption by up to 0.02 eV (1.0%), a wider cell (where the site was the same) by 0.05 eV (2.3%), and more held layers by 0.06 eV (2.9%), where the percentages are of those energies' mean size.", "method": "Plane-wave PAW DFT in our DFT code. rev-vdW-DF2 made the structures and vibrations, from starts that learned potentials proposed, and r²SCAN+rVV10, optB88-vdW and RPBE are single points on those structures. optB88-vdW is close kin to rev-vdW-DF2, so their agreement shows little. RPBE has no dispersion, so it binds large fragments too weakly, to the slab and to each other. A star marks what is adsorbed. Energies are electronic, with no zero-point energy unless they say so. PET-MAD ran with D3 dispersion. The slab is Ir150, with its lowest 100 atoms held, in a cell of 1.61 nm² by 27.5 Å, with a dipole correction. Its k-mesh is 2×2 shifted for structures and 3×3 shifted for energies, which are extrapolated from a Gaussian smearing of 0.2 eV. Each energy had a search for lower electronic states. rev-vdW-DF2's also tested for a magnet, and the other methods have spin only where it found one. In a bond or a structure the slab's atoms are marked (s) and the layer's (l), and z is from the slab's highest atom under the layer alone. Atoms count as bonded within 1.22 times the sum of their covalent radii plus 0.1 Å, and hollows of different stacking aren't told apart. Wavenumbers are with the slab held still, so by the reduced mass the stretch of a bond to one of its atoms is too low, by up to about half where that atom is much the lighter. The layer is held still too, so the stretch of a heavy atom's bond to one of its light atoms can be several times too low. The layer's copies are spectators, and whatever the equation names is added to them. Every structure has that same count, which stay whole on the slab but are arranged anew, and its energy is taken against the layer alone, as its own search arranged it, which needn't be the lowest way. What is added can squeeze the spectators into the rest of a small cell, which can cost more than on a wide face at this coverage. Only a metal atom that is added, bare or in a complex, may bond to spectators, and not if one of its ligands is their like. Any other bond to one counts as another species, and so as another step. Whether such a layer would form, or last at a process's temperature, isn't tested here.", "the_layer_alone_in_rev-vdW-DF2": {"copies_by_their_bonds": {"C to 1 Ir (×5)": 3}}, "known_errors": ["Against 9 binding energies of H, O and small molecules on Ru, Rh and Ir, derived from measurements, the mean absolute error was 0.33 eV (29% of the mean size) in rev-vdW-DF2, 0.49 (43%) in r²SCAN+rVV10, 0.33 (29%) in optB88-vdW and 0.29 (25%) in RPBE. In rev-vdW-DF2, all of them were too strong. RPBE's error is mostly that of NH₃ and two alkanes, which it binds too weakly or not at all. In rev-vdW-DF2, 7 differences between them of over 0.2 eV (0.61 on average) were 25% off, and 100% had the right sign. So rev-vdW-DF2 missed our pass mark (0.2 eV and 25%, with differences under 50% off and 85% right in sign). Trends between faces are barely tested. No measured case had a halogen, a precursor or a large ligand, or was on Mo or a compound.", "That check is of clean faces. Among spectators only two values were checked, water's binding among O on Ru and CO's barrier to burning among O on Rh (with 0.44 of a layer, against the measured 0.5), and the mean absolute error was 0.18 eV (20% of the mean size) in rev-vdW-DF2, 0.33 (37%) in r²SCAN+rVV10, 0.18 (21%) in optB88-vdW and 0.27 (30%) in RPBE. These are too few for a pass.", "A lower arrangement may exist. A fragment that is no step's reactant has seldom had such a start.", "Of 161 random states and tops on covered faces, a search twice as long from another seed found one lower by over 0.1 eV for 29 (18%), by 1.12 eV at most, and only a higher one for 25. It found one for 1 of the 2 that had none.", "In 14 random cases with no spin in the narrower cells, VASP's r²SCAN+rVV10 gave the saddles' heights over their two ends within 0.008 eV of this program's on average (1.0% of their mean size), and 0.04 eV at worst."], "search": "The learned potential PET-MAD relaxed 73 starts, and then 32 changes to the lowest. Some were set aside, as it bonded to a spectator (6 starts); a spectator broke up (3 starts); it broke up (2 starts). Another learned potential relaxed the lowest again. DFT relaxed 4 of the proposed structures.", "reaction": "CH4(g) + H2O(g) → CH3O* + 1.5 H2(g)", "its_energy_eV": {"covered": {"rev-vdW-DF2": 1.13, "r²SCAN+rVV10": 1.12, "optB88-vdW": 1.02, "RPBE": 2.17, "range": "1.15 eV, 85% of their mean size (0.11 eV without RPBE)", "signs": "agree"}, "clean": {"rev-vdW-DF2": 1.13, "r²SCAN+rVV10": 1.09, "optB88-vdW": 1.07, "RPBE": 1.99}}, "rise_from_the_clean_face_eV": {"rev-vdW-DF2": 0.0, "r²SCAN+rVV10": 0.03, "optB88-vdW": -0.05, "RPBE": 0.19, "range": "0.24 eV, of values near zero (0.08 eV without RPBE)", "signs": "differ, but only by RPBE's"}, "in_rev-vdW-DF2": {"bonded": "O to 1 Ir", "bonded_on_the_clean_face": "O to 3 Ir", "bonds_to_the_slab_Å": {"O5–Ir(s)": [2.02]}, "own_bonds_Å": {"C1–H2": 1.12, "C1–H3": 1.11, "C1–H4": 1.11, "C1–O5": 1.4}, "bader_charge_e": -0.47, "bader_charges_e": {"C1": 0.53, "H2": -0.01, "H3": -0.01, "H4": -0.01, "O5": -0.97}, "work_function_eV": {"the_layer_alone": 4.01, "with_it": 4.0}, "wavenumbers_cm-1": "110 123 196 247 269 433 1025 1094 1107 1378 1385 1407 2744 2840 2905", "to_the_nearest_spectators_Å": ["H3–H(l) 2.22", "O5–H(l) 2.33", "C1–H(l) 2.56"], "structure_Å": "C1 0.00 0.00 2.65; H2 -0.89 -0.61 2.37; H3 0.88 -0.65 2.46; H4 -0.05 0.24 3.73; O5 0.07 1.20 1.94; Ir(s) 0.09 1.13 -0.08; H(l) 3.10 -0.60 2.49; H(l) 2.11 2.25 2.35; H(l) -2.37 0.96 2.53"}, "notes": ["Some of the clean face's values are from a cell of another width."], "run_times": ["a search for a fragment's layers with the learned potential PET-MAD (241 atoms): 2,875 s on 16 vCPUs (AMD EPYC).", "anneals by molecular dynamics, and relaxations with a learned potential, and not DFT (189 atoms): 151 s on one shared H100.", "relaxations with a learned potential, and not DFT, 2 runs (189 to 194 atoms): 2 s each on one shared H100.", "rev-vdW-DF2 relaxation of a slab in our DFT code, 8 runs (189 to 194 atoms): 233 to 571 s each on 16 vCPUs (AMD EPYC, Intel Xeon).", "a run of our DFT code that needed more memory, 3 runs (189 to 194 atoms): 253 to 659 s each on 16 vCPUs (AMD EPYC, Intel Xeon).", "rev-vdW-DF2 single point on a slab in our DFT code, with a search for lower electronic states, 3 runs (189 to 194 atoms): 813 to 916 s each on 32 vCPUs (AMD EPYC).", "a search for a fragment's poses with the learned potential PET-MAD (155 atoms): 706 s on 16 vCPUs (Intel Xeon).", "a search for a fragment's poses among spectators with the learned potential PET-MAD (194 atoms): 824 s on 16 vCPUs (AMD EPYC).", "r²SCAN+rVV10 single point on a slab in our DFT code, with a search for lower electronic states, 2 runs (189 to 194 atoms): 792 to 835 s each on 16 vCPUs (AMD EPYC).", "optB88-vdW single point on a slab in our DFT code, with a search for lower electronic states, 2 runs (189 to 194 atoms): 238 to 250 s each on 16 vCPUs (AMD EPYC).", "RPBE single point on a slab in our DFT code, with a search for lower electronic states, 2 runs (189 to 194 atoms): 256 to 266 s each on 16 vCPUs (AMD EPYC, Intel Xeon).", "rev-vdW-DF2 single point on a slab in our DFT code, with a search for lower electronic states (189 atoms): 169 s on 16 vCPUs (AMD EPYC).", "rev-vdW-DF2 force constants of an adsorbate by finite differences in our DFT code (194 atoms): 5,341 s on 16 vCPUs (Intel Xeon)."]}